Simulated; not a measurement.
{"title": "Selective deposition: Hf(NMe₂)₄ [tetrakis(dimethylamido)hafnium] on a layer of the inhibitor aniline on bare Co(0001)", "layer": {"each_molecule_binds_by": "aniline → C₆H₆N* + ½ H₂", "molecules_in_the_full_cell": 3, "molecules_per_nm2": 2.0, "note": "The layer is taken as given here, whether or not it would form and last at a process's temperature."}, "notation": "A star marks what is bound to the surface, and an inhibitor's group is written as its formula in square brackets.", "series": [{"series": "Selective deposition: Hf(NMe₂)₄ [tetrakis(dimethylamido)hafnium] on a layer of aniline on each surface", "what_changes": "the surface"}, {"series": "Selective deposition: each precursor on a layer of aniline on bare Co(0001)", "what_changes": "the precursor"}, {"series": "Selective deposition: Hf(NMe₂)₄ [tetrakis(dimethylamido)hafnium] on a layer of each inhibitor on bare Co(0001)", "what_changes": "the inhibitor"}], "method": {"slab": "The slab was cut from the bulk crystal, with 4 atomic layers. The lowest 2 are held at the bulk's places. Its pattern was then repeated in a wider cell. Learned potentials proposed the layer's packing. For this record DFT relaxed all but the 56 held atoms of the slab's 151 (Co₁₁₂C₁₈H₁₈N₃), in a periodic cell of 13.03 by 13.03 Å at 120° (1.47 nm²) that is 30 Å high. Those atoms and that height are the full layer's.", "dft": "Plane-wave PAW DFT, with a cutoff of 510 eV (around which the plane waves fade out), a 2×2 mesh of k-points shifted from Γ by 0.5 and 0.5 of a step, Gaussian smearing of 0.2 eV and a dipole correction. Each gas is one molecule in a box, at the same cutoff. Structures were converged on r²SCAN+rVV10's own forces, to 0.05 eV/Å, or at worst 0.1, unless a doubt says otherwise, by our optimiser, in which a learned potential only chooses the next point. Each energy is then a single point with a search for lower electronic states, magnetic ones included. That search keeps the slab's magnetic order. The values in optB88-vdW and rev-vdW-DF2 are such single points on r²SCAN+rVV10's structures, and not those methods' own minima or saddles.", "search": "The structures were proposed by the potential PET-OMat (PET-OMat-S 1.0, learned from PBE with spin), with D3(BJ) added. For binding, the whole precursor was dropped on the layer from up to 30 starts, and the lowest were briefly annealed with the layer. A reaction's own start counts as bound too, unless the potential's way in to it has a hump that would hinder it. A lower start behind such a hump is noted, or listed as a reaction if it binds by over 1.8 eV. Each search's energies count from the lowest, in DFT, of a few forms of the layer alone, among them any lower one that it had itself made. These reactions were searched, unless a note says otherwise: up to three sorts with the face itself, at the roomiest places that the layer leaves, and the likeliest of a few sorts of attack on the inhibitor. For each, the precursor was lowered into the layer from up to 30 starts, held with its bonds half made, and annealed. The lowest structures were climbed to saddles, or scanned along those bonds. Where the top was low, the precursor was also drawn back out by stages, to look for a higher point on its way in. DFT then converged the best path's top and its products, but didn't follow the path between them. A saddle has a negative curvature in DFT along the reacting bonds, and may have soft unstable motions besides. Where none was reached, the top is a structure that springs held, without the springs' energy, which can lie above or below the true saddle. Where the way in has a top too, the values are for the one whose free energy at 500 K is estimated to be higher, and each rate takes whichever is higher by its own method and temperature. A second learned potential also annealed some of the best structures, and its structure is used where DFT found that clearly lower. A lower pose or path, or another reaction altogether, may exist.", "warnings": "The optimiser's points go through the program's interface for dynamics, which can warn of a trajectory's energy whenever the search jumps to an unrelated structure. A real change of electronic state at a given structure shows against its single point, and is then listed as a doubt.", "states": "All of these are r²SCAN+rVV10's, unless a key names another method. An atom's number is its place in the cell, and a bonded neighbour is any atom within about 1.3 times the sum of the covalent radii, which at a saddle can be a mere contact. Energies count from the surface before the step, with any arriving gas far away. Atoms' moments are Hirshfeld's. The dipole is the whole cell's, and is positive where its positive end is on top. The room above a site is the mean distance to the inhibitors' nearest heavy atom from points 1.5, 3 and 4.5 Å above it, each counted up to 6 Å. Positions are those of the precursor and the atoms that hold it, with the vacuum along +z.", "rates": "Rates are by transition-state theory, from each named method's energies on r²SCAN+rVV10's structures, with a value for each temperature. The spread is the range of the methods' logarithms. rev-vdW-DF2 and optB88-vdW are close kin, so their agreement shows little. Gases are ideal, with their translation, rigid rotation, symmetry number and spin. Estimated vibrations come from a rule of ours, which turns a gas's rigid motions into soft vibrations and is fitted to calculated ones, so their prefactors are only typical ones. On 919 calculated states, most of them outside that fit, it misses the free energy's thermal part by 12% on average (about 13-fold in a rate at 280 °C), and by far more with bulky ligands, so it's shifted to match a like calculated state where there is one. For a bulky precursor that is bonded or reacting on an insulator's layer, that shift instead comes from fits of ours to how tightly its structure is held, made on about 4,000 calculated states. With each face left out in turn, they miss those states' thermal part by 5% on average (about threefold in a rate at 250 °C). They're less sure in the most crowded states, and at a top that is no saddle. On a conductor's layer the same fits are used, and are less sure, since they were made on insulators. They're corrected there by half of their mean miss on the clean face, for that precursor or else for others. Every site is taken to cover 0.2 nm², to match the calculated one, to ignore its neighbours and to trap each molecule that strikes it while it's empty. Desorption follows from that by detailed balance. “At once” marks a constant over kT/h, about 10¹³ s⁻¹, where this theory fails and no spread is given. A reaction's rate is how fast an unreacted site is converted for good, if that were its only reaction. A product can fall back until its by-product leaves, or until a further step uses it up, which is assumed to take a second. Only the time that a site spends unreacted is counted, so a rate can exceed that step's. An H atom that splits off an arriving molecule on a metal is assumed not to return. The rate includes the wait for a molecule, so it can't exceed the collisions, and methods that all reach that limit may still differ on the barrier. Tunnelling, other conformers and a weakly bound molecule's free gliding are left out, so the spread isn't the whole error. These are single steps on an ideal face, and not rates of growth. An unbonded top on the way in has a loose molecule's estimate, plus 0.14 eV at 500 K, which is the mean excess of six such tops' own vibrations on oxides."}, "known_errors": ["This method's transition states missed our check against measurements: r²SCAN+rVV10 put 18 of 19, mostly of small molecules on silicon and metals, lower against the gas than experiments do, and was off by 0.38 eV on average (76% of their mean size, or 3.7 decades in a rate at 250 °C), and rev-vdW-DF2 by 0.30 eV (59%). A second check judged r²SCAN+rVV10's mean errors by pass marks that we fixed beforehand. Its measurements are mostly of small molecules, and its desorptions mostly of weakly bound ones, near 200 K. The 55 free-energy barriers to desorption from metals were 22% off, mostly too high, which passes, but is no better than guessing one value for all (rev-vdW-DF2 was 30% off, mostly too low, and misses). Without Au and Ag r²SCAN+rVV10's error is 32%, which would miss. The 31 on bare oxides and graphite were 18% off, which passes (rev-vdW-DF2 was 29% off, and misses). The 20 prefactors of desorption were 1.5 decades off, mostly too high, which only just passes, but is no better than guessing one value for all. The 16 free-energy barriers to a first reaction on metals were 26% off, mostly too low, which misses (rev-vdW-DF2 was 26% off, mostly too low, and misses). The 14 free-energy barriers to a layer's decomposition on metals were 51% off, mostly too high, which misses, and is no better than guessing one value for all (rev-vdW-DF2 was 50% off, and misses). The worst was four times too high, in a perfect layer that left its fragments no free site, and 3 more layers gave no value. The 10 chances that a precursor reacts at a collision were 4.2 decades off, too high in 8, which misses, and is no better than guessing one value for all (rev-vdW-DF2 was 4.0 decades off, too high in 8, and misses). About half of those references are our estimates from the dose that saturates a face, whereas the calculation is for its best site. The 12 chances that H₂ or CH₄ reacts at a collision with a metal were 1.6 decades off, too high in 12, which passes (rev-vdW-DF2 was 1.0 decades off, too high in 10, and passes). The 43 full layers' densities were 27% off, which misses. On metals the outcome was right for 42 of 43 molecules that react on heating, and 18 of 27 that leave whole, which misses. Another 5 of its slowest cases hadn't ended. No rate was checked for a precursor of Mo, Ru or Hf, on a native oxide, or for any precursor on a layer.", "The layer is one packing in a small periodic cell, on an ideal slab, and a missing molecule repeats in every cell. A real layer has a range of gaps, and boundaries and dirt, and can spread aside to make room. A co-reactant can also change it, as by hydrolysing a silane's remaining ligands. So these numbers don't say whether a real film grows. No barrier in a layer has been checked against a measurement.", "Forty cases on layers were searched again, from another seed and with twice the effort. In r²SCAN+rVV10, 76 bound states moved by 0.06 eV on average (5% of the binding), and three were lower by 0.2 to 0.9 eV. 126 reactions' tops moved by 0.15 eV (13% of their mean distance from the gas's level): 12 were lower by 0.2 to 1.3 eV, and 14 higher by 0.2 to 1.0. So the fastest rate at 250 °C moved over a hundredfold on 17 of 75 faces. Both searches share their potentials and their rules for sites, and can miss the same path.", "Outside the rates, energies are electronic ones, extrapolated to no smearing, with no zero-point, thermal or entropy terms and no spin–orbit coupling. They hold for this slab and coverage, and the slab's size wasn't varied for this case.", "These are calculated steps on ideal slabs, and no forecast of whether or where a film grows, even where the methods agree. A rule that we built on such steps called 22 of 50 published cases of selective deposition rightly (44%), where always saying “no selectivity” gets 25."], "on_the_full_layer": {"the_layer_alone": {"room_above_the_roomiest_site_Å": 2.9, "moments_muB": {"cell": 199.38}, "work_function_eV": 3.26, "cell's_moment_by_method_muB": {"r²SCAN+rVV10": 199.4, "rev-vdW-DF2": 182.4, "optB88-vdW": 181.5}, "dipole_e_Å": 1.54}, "binding": {"doubts": ["Some of these results are doubtful; see the notes after them."], "value": {"quantity": "adsorption energy of the whole precursor, which is negative where it binds", "eV": {"r²SCAN+rVV10": -0.87, "optB88-vdW": -1.29, "rev-vdW-DF2": -0.97}, "agreement": "The slab's 3 methods with dispersion agree on the sign, and span 0.42 eV, or 48% of r²SCAN+rVV10's value."}, "held_by": "hydrogen bonding of its N to an inhibitor's H", "shortest_distances_Å": {"its N to an inhibitor's H": 2.16}, "height_of_its_Hf_above_the_undisturbed_layer's_highest_heavy_atom_Å": 3.4, "bader_charge_of_the_bound_molecule_e": 0.0, "notes_on_the_results": {"doubts": ["The search moved inhibitors by up to 2.2 Å across the face, and the energies include that. No barrier to those moves was calculated, so the layer may block more than this shows."]}}, "reactions": [{"sort": "scission of its Hf–NMe₂ bond", "equation": "Hf(NMe₂)₄ → Hf(NMe₂)₃* + NMe₂*", "outcome": "DFT converged a saddle, which in the learned potential leads from the whole precursor to the products.", "doubts": ["Some of these results are doubtful; see the notes after them."], "values": [{"quantity": "energy of the saddle, from the layer and the gas apart", "eV": {"r²SCAN+rVV10": -0.07, "optB88-vdW": -0.18, "rev-vdW-DF2": 0.2}, "agreement": "The slab's 3 methods with dispersion disagree on the sign, and span 0.38 eV, about a value near zero."}, {"quantity": "barrier, from the bound precursor to the saddle", "eV": {"r²SCAN+rVV10": 0.81, "optB88-vdW": 1.11, "rev-vdW-DF2": 1.16}, "agreement": "The slab's 3 methods with dispersion span 0.35 eV, or 43% of r²SCAN+rVV10's value."}, {"quantity": "reaction energy with all the products on the surface, from the layer and the gas apart", "eV": {"r²SCAN+rVV10": -0.82, "optB88-vdW": -0.86, "rev-vdW-DF2": -0.51}, "agreement": "The slab's 3 methods with dispersion agree on the sign, and span 0.35 eV, or 43% of r²SCAN+rVV10's value."}], "states": [{"state": "the reaction's top", "energy_eV": -0.07, "lengths_Å": {"Hf152–N163": 2.44, "N163–Co99": 2.6}, "height_of_its_Hf_above_the_undisturbed_layer's_highest_heavy_atom_Å": 2.1, "bonded_neighbours_Å": {"Co99": "9 Co at 2.41 to 2.62", "Hf152": "N172 2.03, N181 2.04, N154 2.08, N113 2.21, N163 2.44", "N163": "C164 1.46, C162 1.46, Hf152 2.44"}, "bader_charges_e": {"Co99": 0.12, "Hf152": 2.44, "N163": -1.17}, "moments_muB": {"cell": 199.26, "Co99": 1.88, "Hf152": 0.0, "N163": 0.03}, "work_function_eV": 3.51, "dipole_e_Å": 1.34}, {"state": "the products on the surface", "energy_eV": -0.82, "lengths_Å": {"Hf152–N163": 5.03, "N163–Co99": 2.02}, "height_of_its_Hf_above_the_undisturbed_layer's_highest_heavy_atom_Å": 2.4, "bonded_neighbours_Å": {"Co99": "N163 2.02, 9 Co at 2.35 to 2.60", "Hf152": "N172 2.01, N181 2.02, N154 2.04, N113 2.11", "N163": "C164 1.46, C162 1.47, Co99 2.02, Co98 2.16"}, "bader_charges_e": {"Co99": 0.17, "Hf152": 2.4, "N163": -1.12}, "moments_muB": {"cell": 199.43, "Co99": 1.79, "Hf152": -0.01, "N163": 0.08}, "work_function_eV": 2.9, "dipole_e_Å": 1.83}], "notes_on_the_results": {"doubts": ["The search moved inhibitors by up to 2.7 Å across the face, and the energies include that. No barrier to those moves was calculated, so the layer may block more than this shows."]}}, {"sort": "scission of one of its C–H bonds", "equation": "Hf(NMe₂)₄ → C₈H₂₃HfN₄* + H*, by C–H scission", "outcome": "DFT converged a saddle.", "doubts": ["Some of these results are doubtful; see the notes after them."], "values": [{"quantity": "energy of the saddle, from the layer and the gas apart", "eV": {"r²SCAN+rVV10": -0.31, "optB88-vdW": -0.62, "rev-vdW-DF2": -0.27}, "agreement": "The slab's 3 methods with dispersion agree on the sign, and span 0.35 eV, or 113% of r²SCAN+rVV10's value."}, {"quantity": "barrier, from the bound precursor to the saddle", "eV": {"r²SCAN+rVV10": 0.56, "optB88-vdW": 0.67, "rev-vdW-DF2": 0.7}, "agreement": "The slab's 3 methods with dispersion span 0.14 eV, or 25% of r²SCAN+rVV10's value."}, {"quantity": "reaction energy with all the products on the surface, from the layer and the gas apart", "eV": {"r²SCAN+rVV10": -0.42, "optB88-vdW": -0.74, "rev-vdW-DF2": -0.44}, "agreement": "The slab's 3 methods with dispersion agree on the sign, and span 0.32 eV, or 76% of r²SCAN+rVV10's value."}], "states": [{"state": "the reaction's top", "energy_eV": -0.31, "lengths_Å": {"C153–H156": 1.52, "H156–Co110": 1.89, "C153–Co107": 3.23}, "height_of_its_Hf_above_the_undisturbed_layer's_highest_heavy_atom_Å": 2.7, "bonded_neighbours_Å": {"Co107": "9 Co at 2.39 to 2.47", "Co110": "9 Co at 2.43 to 2.47", "C153": "H158 1.09, H157 1.10, N154 1.33", "H156": "none"}, "bader_charges_e": {"Co107": 0.06, "Co110": 0.02, "C153": 0.53, "H156": -0.22}, "moments_muB": {"cell": 199.27, "Co107": 1.78, "Co110": 1.76, "C153": 0.03, "H156": 0.01}, "work_function_eV": 3.4, "dipole_e_Å": 1.43}, {"state": "the products on the surface", "energy_eV": -0.42, "lengths_Å": {"C153–H156": 2.92, "H156–Co110": 1.74, "C153–Co107": 3.96}, "height_of_its_Hf_above_the_undisturbed_layer's_highest_heavy_atom_Å": 2.5, "bonded_neighbours_Å": {"Co107": "H156 1.72, N126 2.30, 9 Co at 2.44 to 2.61", "Co110": "H156 1.74, 9 Co at 2.39 to 2.51", "C153": "H158 1.09, H157 1.09, N154 1.29", "H156": "Co106 1.72, Co107 1.72, Co110 1.74"}, "bader_charges_e": {"Co107": 0.26, "Co110": 0.06, "C153": 0.65, "H156": -0.38}, "moments_muB": {"cell": 199.12, "Co107": 1.83, "Co110": 1.78, "C153": -0.02, "H156": 0.0}, "work_function_eV": 2.95, "dipole_e_Å": 1.79}], "positions_Å": {"the reaction's top": "Co107 7.49 1.08 11.98; Co110 9.31 -0.52 12.04; N126 5.77 2.86 15.23; Hf152 6.36 1.45 16.87; C153 8.00 -0.39 14.82; N154 8.14 0.67 15.63; C155 9.53 1.08 15.79; H156 8.00 -0.09 13.33; H157 8.86 -1.07 14.71; H158 7.02 -0.85 14.80; H159 10.14 0.27 16.21; H160 9.59 1.94 16.45; H161 9.97 1.34 14.81; C162 3.34 2.31 17.12; N163 4.63 2.23 17.77; C164 4.55 2.82 19.09; H165 2.54 1.85 17.72; H166 3.02 3.36 16.94; H167 3.34 1.80 16.16; H168 4.25 3.89 19.05; H169 5.51 2.76 19.59; H170 3.80 2.31 19.71; C171 4.49 -1.03 17.23; N172 5.84 -0.52 17.12; C173 6.78 -1.58 17.44; H174 4.24 -1.32 18.26; H175 4.34 -1.92 16.60; H176 3.75 -0.28 16.92; H177 7.81 -1.22 17.40; H178 6.60 -1.97 18.45; H179 6.70 -2.43 16.75; C180 8.50 1.45 19.19; N181 7.67 2.14 18.24; C182 7.90 3.57 18.22; H183 8.30 0.38 19.18; H184 9.57 1.60 18.99; H185 8.32 1.81 20.22; H186 7.26 4.06 17.48; H187 7.67 4.03 19.20; H188 8.94 3.82 17.98"}, "notes_on_the_results": {"doubts": ["Its saddle wasn't followed down to the reactants and the products.", "The search moved inhibitors by up to 1.9 Å across the face, and the energies include that. No barrier to those moves was calculated, so the layer may block more than this shows."]}}, {"sort": "an attack at the inhibitor's own N–H", "equation": "[C₆H₅N]H* + Hf(NMe₂)₄ → [C₆H₅N]Hf(NMe₂)₃* + HNMe₂"}], "rates": {"celsius": [150, 250, 350], "gas_pressure_Pa": 10, "log10_collisions_with_a_site_per_second": [4.1, 4.1, 4.0], "the_whole_molecule": {"vibrations": "estimated", "entropy_of_adsorption_J_per_mol_K_at_250_C_and_1_bar": -215, "desorption": {"log10_prefactor_per_second_at_250_C": 19.1, "arrhenius_activation_energy_eV_at_250_C": {"r²SCAN+rVV10": 0.76, "rev-vdW-DF2": 0.85, "optB88-vdW": 1.18}, "log10_rate_constant_per_second": {"r²SCAN+rVV10": [10.0, 11.8, 12.9], "rev-vdW-DF2": [8.9, 10.9, 12.2], "optB88-vdW": [5.1, 7.8, 9.6], "spread": [4.9, 4.0, 3.3]}}, "log10_share_of_sites_taken_if_it_did_not_react": {"r²SCAN+rVV10": [-5.9, -7.7, -8.9], "rev-vdW-DF2": [-4.8, -6.8, -8.1], "optB88-vdW": [-1.0, -3.7, -5.5], "spread": [4.9, 4.0, 3.4]}}, "reactions": [{"equation": "Hf(NMe₂)₄ → Hf(NMe₂)₃* + NMe₂*", "note": "By r²SCAN+rVV10 at 150 °C its product mostly falls back, so its rate rests on the assumed further step, and would be higher if that is quicker.", "vibrations": "estimated", "over_its_transition_state_from_the_bound_molecule": {"log10_prefactor_per_second_at_250_C": 10.1, "log10_rate_constant_per_second": {"r²SCAN+rVV10": [1.0, 2.7, 3.9], "rev-vdW-DF2": [-3.3, -0.8, 1.0], "optB88-vdW": [-2.6, -0.2, 1.5], "spread": [4.3, 3.5, 2.9]}}, "log10_rate_per_site_per_second_if_it_were_the_only_reaction": {"r²SCAN+rVV10": [-7.0, -8.9, -10.2], "rev-vdW-DF2": [-10.7, -11.9, -12.7], "optB88-vdW": [-6.5, -8.4, -9.8], "spread": [4.2, 3.5, 2.9]}}, {"equation": "Hf(NMe₂)₄ → C₈H₂₃HfN₄* + H*, by C–H scission", "note": "By r²SCAN+rVV10 at 150 °C its H could return within a second, so its rate holds only if that H is carried off.", "vibrations": "estimated", "over_its_transition_state_from_the_bound_molecule": {"log10_prefactor_per_second_at_250_C": 11.0, "arrhenius_activation_energy_eV_at_250_C": {"r²SCAN+rVV10": 0.43, "rev-vdW-DF2": 0.57, "optB88-vdW": 0.54}, "log10_rate_constant_per_second": {"r²SCAN+rVV10": [5.9, 6.9, 7.6], "rev-vdW-DF2": [4.3, 5.6, 6.5], "optB88-vdW": [4.7, 5.9, 6.7], "spread": [1.6, 1.3, 1.1]}}, "log10_reverse_rate_constant_per_second": {"r²SCAN+rVV10": [10.7, 11.1, 11.3], "rev-vdW-DF2": [10.1, 10.5, 10.9], "optB88-vdW": [10.7, 11.0, 11.3], "spread": [0.6, 0.6, 0.4]}, "log10_chance_that_a_colliding_molecule_reacts_before_it_leaves": {"r²SCAN+rVV10": [-4.1, -4.9, -5.4], "rev-vdW-DF2": [-4.6, -5.3, -5.7], "optB88-vdW": [-0.6, -1.9, -2.9], "spread": [4.0, 3.4, 2.8]}, "log10_rate_per_site_per_second_if_it_were_the_only_reaction": {"r²SCAN+rVV10": [0.1, -0.8, -1.3], "rev-vdW-DF2": [-0.5, -1.2, -1.7], "optB88-vdW": [3.5, 2.2, 1.2], "spread": [4.0, 3.4, 2.9]}}, {"equation": "[C₆H₅N]H* + Hf(NMe₂)₄ → [C₆H₅N]Hf(NMe₂)₃* + HNMe₂, where the inhibitor's group is in square brackets", "vibrations": "estimated", "over_its_transition_state_from_the_bound_molecule": {"log10_prefactor_per_second_at_250_C": 11.1, "log10_rate_constant_per_second": {"r²SCAN+rVV10": [2.2, 3.9, 5.0], "rev-vdW-DF2": [2.2, 3.9, 5.0], "optB88-vdW": [2.4, 4.0, 5.2], "spread": [0.2, 0.1, 0.2]}}, "log10_rate_per_site_per_second_if_it_were_the_only_reaction": {"r²SCAN+rVV10": [-3.7, -3.8, -3.9], "rev-vdW-DF2": [-2.6, -2.9, -3.1], "optB88-vdW": [1.4, 0.3, -0.4], "spread": [5.1, 4.1, 3.5]}}]}}, "on_the_layer_with_one_molecule_missing": {"the_layer_alone": {"room_above_the_roomiest_site_Å": 5.1, "moments_muB": {"cell": 199.51}, "work_function_eV": 3.67, "cell's_moment_by_method_muB": {"r²SCAN+rVV10": 199.5, "rev-vdW-DF2": 183.4, "optB88-vdW": 182.5}, "dipole_e_Å": 1.21}, "binding": {"doubts": ["Some of these results are doubtful; see the notes after them."], "value": {"quantity": "adsorption energy of the whole precursor, which is negative where it binds", "eV": {"r²SCAN+rVV10": -1.25, "optB88-vdW": -1.34, "rev-vdW-DF2": -1.05}, "agreement": "The slab's 3 methods with dispersion agree on the sign, and span 0.29 eV, or 23% of r²SCAN+rVV10's value."}, "held_by": "no bond or hydrogen bond, going by distances", "shortest_distances_Å": {"its H to the face's Co": 2.33}, "height_of_its_Hf_above_the_undisturbed_layer's_highest_heavy_atom_Å": 2.5, "bader_charge_of_the_bound_molecule_e": -0.06, "notes_on_the_results": {"doubts": ["The whole precursor also has a lower state between the inhibitors. In r²SCAN+rVV10 it lies at -1.77 eV from the gas, and a held structure on that way in at -1.22. The rates don't wait in it, and so may be too high where it's cool."]}}, "reactions": [{"sort": "scission of its Hf–NMe₂ bond", "equation": "Hf(NMe₂)₄ → Hf(NMe₂)₃* + NMe₂*"}, {"sort": "scission of one of its C–H bonds", "equation": "Hf(NMe₂)₄ → C₈H₂₃HfN₄* + H*, by C–H scission"}, {"sort": "an attack at the inhibitor's own N–H", "equation": "[C₆H₅N]H* + Hf(NMe₂)₄ → [C₆H₅N]Hf(NMe₂)₃* + HNMe₂", "outcome": "DFT converged a saddle, which in the learned potential leads from the whole precursor to the products. On the way in between the inhibitors, the potential found no hump that lay above both its own top of the reaction and a level 1.1 eV under the gas.", "values": [{"quantity": "energy of the saddle, from the layer and the gas apart", "eV": {"r²SCAN+rVV10": -0.82, "optB88-vdW": -0.77, "rev-vdW-DF2": -0.43}, "agreement": "The slab's 3 methods with dispersion agree on the sign, and span 0.39 eV, or 48% of r²SCAN+rVV10's value."}, {"quantity": "barrier, from the bound precursor to the saddle", "eV": {"r²SCAN+rVV10": 0.44, "optB88-vdW": 0.58, "rev-vdW-DF2": 0.62}, "agreement": "The slab's 3 methods with dispersion span 0.18 eV, or 41% of r²SCAN+rVV10's value."}, {"quantity": "reaction energy with all the products on the surface, from the layer and the gas apart", "eV": {"r²SCAN+rVV10": -1.71, "optB88-vdW": -1.7, "rev-vdW-DF2": -1.3}, "agreement": "The slab's 3 methods with dispersion agree on the sign, and span 0.41 eV, or 24% of r²SCAN+rVV10's value."}, {"quantity": "reaction energy with its last product in the gas, from the layer and the gas apart", "eV": {"r²SCAN+rVV10": -1.11, "optB88-vdW": -1.08, "rev-vdW-DF2": -0.82}, "agreement": "The slab's 3 methods with dispersion agree on the sign, and span 0.29 eV, or 26% of r²SCAN+rVV10's value."}], "states": [{"state": "the reaction's top", "energy_eV": -0.82, "lengths_Å": {"H133–N141": 1.42, "Hf139–N126": 2.29, "N126–H133": 1.21, "Hf139–N141": 2.44}, "height_of_its_Hf_above_the_undisturbed_layer's_highest_heavy_atom_Å": 1.8, "bonded_neighbours_Å": {"N126": "H133 1.21, C127 1.37, Co98 1.96, Hf139 2.29", "H133": "N126 1.21, Hf139 2.30", "Hf139": "N168 2.06, N159 2.07, N150 2.10, N126 2.29, N113 2.42, N141 2.44, H133 2.30", "N141": "C140 1.43, C142 1.45, Hf139 2.44"}, "bader_charges_e": {"N126": -1.33, "H133": 0.46, "Hf139": 2.52, "N141": -1.19}, "moments_muB": {"cell": 199.52, "N126": 0.06, "H133": 0.0, "Hf139": 0.0, "N141": 0.04}, "work_function_eV": 4.09, "dipole_e_Å": 0.87}, {"state": "the products on the surface", "energy_eV": -1.71, "lengths_Å": {"H133–N141": 1.03, "Hf139–N126": 2.18, "N126–H133": 2.59, "Hf139–N141": 2.64}, "height_of_its_Hf_above_the_undisturbed_layer's_highest_heavy_atom_Å": 1.7, "bonded_neighbours_Å": {"N126": "C127 1.36, Co98 1.86, Hf139 2.18", "H133": "N141 1.03", "Hf139": "N168 2.07, N150 2.08, N159 2.10, N126 2.18, N113 2.41, N141 2.64", "N141": "H133 1.03, C140 1.47, C142 1.48, Hf139 2.64"}, "bader_charges_e": {"N126": -1.28, "H133": 0.35, "Hf139": 2.52, "N141": -1.09}, "moments_muB": {"cell": 199.75, "N126": 0.17, "H133": -0.01, "Hf139": 0.01, "N141": 0.0}, "work_function_eV": 3.99, "dipole_e_Å": 0.95}, {"state": "the surface without what leaves", "energy_eV": -1.11, "lengths_Å": {"Hf139–N126": 2.08}, "height_of_its_Hf_above_the_undisturbed_layer's_highest_heavy_atom_Å": 1.6, "bonded_neighbours_Å": {"N126": "C127 1.36, Co98 1.86, Hf139 2.08", "Hf139": "N159 2.05, N150 2.05, N168 2.08, N126 2.08, N113 2.38"}, "bader_charges_e": {"N126": -1.32, "Hf139": 2.46}, "moments_muB": {"cell": 199.74, "N126": 0.15, "Hf139": 0.01}, "work_function_eV": 3.98, "dipole_e_Å": 0.96}]}], "rates": {"celsius": [150, 250, 350], "gas_pressure_Pa": 10, "log10_collisions_with_a_site_per_second": [4.1, 4.1, 4.0], "the_whole_molecule": {"vibrations": "estimated", "entropy_of_adsorption_J_per_mol_K_at_250_C_and_1_bar": -215, "desorption": {"log10_prefactor_per_second_at_250_C": 19.1, "arrhenius_activation_energy_eV_at_250_C": {"r²SCAN+rVV10": 1.14, "rev-vdW-DF2": 0.94, "optB88-vdW": 1.23}, "log10_rate_constant_per_second": {"r²SCAN+rVV10": [5.5, 8.1, 9.9], "rev-vdW-DF2": [7.9, 10.1, 11.5], "optB88-vdW": [4.4, 7.3, 9.2], "spread": [3.5, 2.8, 2.3]}}, "log10_share_of_sites_taken_if_it_did_not_react": {"r²SCAN+rVV10": [-1.4, -4.0, -5.8], "rev-vdW-DF2": [-3.8, -6.0, -7.4], "optB88-vdW": [-0.5, -3.2, -5.1], "spread": [3.3, 2.8, 2.3]}}, "reactions": [{"equation": "Hf(NMe₂)₄ → Hf(NMe₂)₃* + NMe₂*"}, {"equation": "Hf(NMe₂)₄ → C₈H₂₃HfN₄* + H*, by C–H scission"}, {"equation": "[C₆H₅N]H* + Hf(NMe₂)₄ → [C₆H₅N]Hf(NMe₂)₃* + HNMe₂, where the inhibitor's group is in square brackets", "vibrations": "estimated", "over_its_transition_state_from_the_bound_molecule": {"log10_prefactor_per_second_at_250_C": 9.4, "log10_rate_constant_per_second": {"r²SCAN+rVV10": [5.8, 6.5, 7.0], "rev-vdW-DF2": [3.6, 4.7, 5.5], "optB88-vdW": [4.2, 5.2, 5.8], "spread": [2.2, 1.8, 1.5]}}, "log10_rate_per_site_per_second_if_it_were_the_only_reaction": {"r²SCAN+rVV10": [4.0, 2.5, 1.2], "rev-vdW-DF2": [-0.1, -1.3, -2.0], "optB88-vdW": [3.6, 2.0, 0.7], "spread": [4.1, 3.8, 3.2]}}]}}, "run_times": ["annealing of the layer with the learned potential PET-OMat and D3(BJ), 2 runs (138 to 151 atoms): 375 to 579 s each on 16 vCPUs (AMD EPYC).", "search for the precursor's poses on the layer with the learned potential PET-OMat and D3(BJ), 2 runs (175 to 188 atoms): 674 to 787 s each on 16 vCPUs (AMD EPYC).", "search for the precursor's reaction in the layer with the learned potential PET-OMat and D3(BJ), 6 runs (175 to 188 atoms): 2,281 to 4,927 s each on 16 vCPUs (AMD EPYC).", "r²SCAN+rVV10 relaxation of a molecule in the DFT code, with the learned potential PET-MAD choosing the steps (37 atoms): 169 s on 16 vCPUs (AMD EPYC).", "r²SCAN+rVV10 single point of a molecule in the DFT code, with a search for lower electronic states (37 atoms): 47 s on 16 vCPUs (AMD EPYC).", "r²SCAN+rVV10 relaxation, with the learned potential PET-OMat choosing the steps, 28 runs (138 to 188 atoms): 531 to 2,911 s each on 32 vCPUs (AMD EPYC, Intel Xeon).", "anneals by molecular dynamics, and relaxations with a learned potential, and not DFT, 13 runs (175 to 188 atoms): 66 to 248 s each on one shared H100.", "r²SCAN+rVV10 single point, with a search for lower electronic states, 21 runs (138 to 188 atoms): 453 to 1,379 s each on 32 vCPUs (AMD EPYC, Intel Xeon).", "r²SCAN+rVV10 search for a saddle in the DFT code, with the learned potential PET-OMat choosing the steps, 12 runs (175 to 188 atoms): 909 to 2,791 s each on 32 vCPUs (AMD EPYC, Intel Xeon).", "r²SCAN+rVV10 relaxation of a molecule in the DFT code, with the learned potential PET-MAD choosing the steps (10 atoms): 28 s on 8 vCPUs (AMD EPYC).", "r²SCAN+rVV10 single point of a molecule in the DFT code, with a search for lower electronic states (10 atoms): 24 s on 8 vCPUs (AMD EPYC).", "rev-vdW-DF2 single point, with a search for lower electronic states, 20 runs (138 to 188 atoms): 257 to 1,247 s each on 32 vCPUs (AMD EPYC, Intel Xeon).", "optB88-vdW single point, with a search for lower electronic states, 20 runs (138 to 188 atoms): 255 to 1,032 s each on 32 vCPUs (AMD EPYC, Intel Xeon).", "rev-vdW-DF2 single point of a molecule in the DFT code, with a search for lower electronic states (37 atoms): 23 s on 16 vCPUs (AMD EPYC).", "optB88-vdW single point of a molecule in the DFT code, with a search for lower electronic states (37 atoms): 24 s on 16 vCPUs (AMD EPYC).", "rev-vdW-DF2 single point of a molecule in the DFT code, with a search for lower electronic states (10 atoms): 25 s on 8 vCPUs (Intel Xeon).", "optB88-vdW single point of a molecule in the DFT code, with a search for lower electronic states (10 atoms): 25 s on 8 vCPUs (Intel Xeon).", "r²SCAN+rVV10 held relaxation, with the learned potential PET-OMat choosing the steps (175 atoms): 1,347 s on 32 vCPUs (Intel Xeon)."]}